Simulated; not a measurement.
{"formula": "ScAlIrO6", "space_group": "P-31c", "property": "lattice thermal conductivity", "of": {"temperature_K": 300}, "method": {"name": "the phonons' Boltzmann equation with three-phonon, four-phonon and isotope scattering but none by spins, and wave-like tunnelling between branches, on forces from r²SCAN", "program": "The DFT code, phono3py 4.13 and FourPhonon 1.3, with our own scripts for the force constants", "known_error": "In our test of r²SCAN near 300 K on 44 crystals that are bonded in three dimensions, it lay typically 13% above single crystals' measured values and 50% above polycrystals', and one in ten was off by a factor of 2. None of those was a metal or a magnet, or held hydrogen."}, "notes": ["The conductivity is a mean over directions, for the perfect lattice as it is at 0 K, whether or not that survives to this temperature.", "The force constants were fitted to the forces in 20 randomly displaced supercells, with Born charges found by perturbation theory with PBEsol+U, on the crystal as relaxed in that, with a U of 2.5 eV on Ir.", "The strongest bonds set the cubic forces' share, which says little of a loosely held atom.", "The carriers' medians are weighted by the heat that each mode carries, and that of the free path needn't be the product of the other two. These medians follow whichever modes still carry the heat, so more scattering can raise them.", "Branches are counted from the lowest at each wavevector.", "The phonons' mesh has 405 wavevectors, and a listed mode's share of the heat is that of all its equivalent wavevectors together. The modes nearest Γ also stand for the longer waves that the mesh misses, so their shares, and those of the lowest frequencies, depend on the mesh.", "Tunnelling between branches is in the conductivity, and is left out of the shares of the heat and of the medians.", "The crystal is taken as perfectly ordered, and any mixing of its elements on one kind of site, as in a solid solution, would usually lower the conductivity, and greatly if their masses differ widely.", "The heat capacity and the diffusivity too are the vibrations' alone.", "Wavevectors q are in the reciprocal axes of the conventional cell.", "The values leave out spin–orbit coupling.", "The remaining notes are on the crystal's structure and ground state.", "With spin–orbit coupling a gap in r²SCAN is usually too narrow, so it needn't be nearer the real one than the gap without.", "The magnetic orders were compared without spin–orbit coupling, which is strong on Ir, and can change which is lowest.", "r²SCAN can choose the wrong magnetic order, or give one to a crystal that really has none."], "caution": "The crystal's structure or ground state is in some doubt; see the notes after the results.", "values": {"conductivity_W_per_m_K": 11, "conductivity_by_axis_W_per_m_K": {"a": 12, "b": 12, "c": 8.6}, "isotopically_pure_conductivity_W_per_m_K": 11, "conductivity_in_100_nm_grains_W_per_m_K": 6.5, "conductivity_by_axis_within_one_100_nm_grain_W_per_m_K": {"a": 7.2, "b": 7.2, "c": 5.2}, "frequency_below_which_heat_is_carried_in_100_nm_grains_cm-1": {"50%": 99, "90%": 251}, "percent_of_heat_by_the_lowest_three_branches_in_100_nm_grains": 57, "lattice_thermal_diffusivity_mm2_per_s": 4.0, "isochoric_heat_capacity_MJ_per_m3_K": 2.78, "heat_carriers": {"median_free_path_nm": 59, "median_speed_km_per_s": 3.3, "median_lifetime_ps": 15, "percent_of_heat_capacity_that_carries_half_the_heat": 0.85}, "frequency_below_which_heat_is_carried_cm-1": {"50%": 73, "90%": 185}, "percent_of_heat_by_frequency_cm-1": {"0 to 50": 23, "50 to 100": 45, "100 to 150": 18, "150 to 200": 5, "200 to 250": 3, "250 to 300": 3, "over 300": 3}, "percent_of_heat_by_branch": {"1": 27, "2": 20, "3": 25, "4": 4, "5": 8, "6": 5, "7 to 54": 11}, "modes_that_carry_the_most_heat": [{"branch": 3, "at": "q = (1/9, 0, 0)", "equivalent_wavevectors": 6, "frequency_cm-1": 64, "speed_km_per_s": 7.1, "lifetime_ps": 36, "percent_of_heat": 9.8}, {"branch": 1, "at": "q = (1/9, 0, 1/5)", "equivalent_wavevectors": 12, "frequency_cm-1": 39, "speed_km_per_s": 3.4, "lifetime_ps": 77, "percent_of_heat": 7.8}, {"branch": 1, "at": "q = (1/9, 0, 0)", "equivalent_wavevectors": 6, "frequency_cm-1": 32, "speed_km_per_s": 3.6, "lifetime_ps": 64, "percent_of_heat": 4.6}, {"branch": 3, "at": "q = (1/9, 0, 1/5)", "equivalent_wavevectors": 12, "frequency_cm-1": 77, "speed_km_per_s": 6.3, "lifetime_ps": 13, "percent_of_heat": 4.5}, {"branch": 2, "at": "q = (1/9, 0, 1/5)", "equivalent_wavevectors": 12, "frequency_cm-1": 44, "speed_km_per_s": 3.8, "lifetime_ps": 25, "percent_of_heat": 3.3}, {"branch": 3, "at": "q = (0, 0, 1/5)", "equivalent_wavevectors": 2, "frequency_cm-1": 43, "speed_km_per_s": 5.6, "lifetime_ps": 58, "percent_of_heat": 3.0}, {"branch": 2, "at": "q = (1/9, 0, 0)", "equivalent_wavevectors": 6, "frequency_cm-1": 36, "speed_km_per_s": 4.1, "lifetime_ps": 30, "percent_of_heat": 2.8}, {"branch": 1, "at": "q = (1/9, 0, 2/5)", "equivalent_wavevectors": 12, "frequency_cm-1": 57, "speed_km_per_s": 3.1, "lifetime_ps": 36, "percent_of_heat": 2.5}], "heat_capacity_weighted_anharmonic_linewidth_percent_of_frequency": 1.0, "cubic_forces_at_classical_thermal_displacements_percent_of_harmonic": 14, "four_phonon_percent_of_heat_carrying_phonons_scattering": 2, "tunnelling_percent_of_conductivity": 2}, "structure": {"cell": {"a": 4.949, "c": 9.062}, "sites": [["Sc", "2b", 0, 0, 0], ["Al", "2c", "1/3", "2/3", 0.25], ["Ir", "2d", "2/3", "1/3", 0.25], ["O", "12i", 0.005, 0.3534, 0.1365]], "relaxed_in": "r²SCAN", "starting_structure": "a calculated one from the Alexandria database"}, "ground_state": {"method": "r²SCAN", "program": "dft", "energy_above_hull_meV_per_atom": 56, "magnetic_order": "antiferromagnetic", "kind_of_order_is_decided_in_this_method": false}, "notes_on_the_results": {"notes": ["The forces are those of the antiferromagnetic state that was calculated, at 0 K. Its spins then have less symmetry than the crystal, so the fit averages the force constants over their domains, and misses the harmonic forces by 1.7%. Heat that the spins carry is left out, and so is their scattering of phonons. That scattering would lower the lattice's part, above all where the spins are disordered. In our test at 300 K, MnF₂, MnO and MnTe, and NiO and Fe₂O₃ with a U, came out at 0.7 to 1.4 times their measured conductivities, but Cr₂O₃ at 3.4 times.", "The conductivity would be 2% higher without four-phonon scattering, and unchanged in the relaxation-time approximation.", "Our own correction for the longest sound waves, which phono3py's mesh samples poorly, gives 15% of the conductivity.", "The grains' walls are taken to scatter every phonon. The conductivity in grains includes 0.26 W/(m K) of tunnelling, which was calculated again with the walls' scattering added to the modes' widths. The values by axis within one grain include tunnelling.", "By the fitted force constants, the lowest optical mode at Γ is 107 cm⁻¹, moving the atoms mostly perpendicular to c, with 67% of its kinetic energy on Ir and 25% on O; and the lowest mode of the waves that double the cell, at A, is 68 cm⁻¹, moving the atoms mostly perpendicular to c, with 57% of its kinetic energy on Ir, 25% on O and 10% on Sc. A mode can be low because its atoms are heavy, so these shares needn't show which atom is held most loosely.", "A separate calculation of its harmonic spectrum, by frozen waves, found no imaginary mode at its own wavevectors.", "The remaining notes are on the crystal's structure and ground state.", "The magnetic order is undecided, since the states that were compared may fill their orbitals differently.", "The ground state's band edges weren't searched for again with spin–orbit coupling, so its gap with that may be too wide.", "Without a U, the gap in r²SCAN of a compound with moments on an open d shell can be several times too narrow."]}, "run_times": {"this_property": ["Drawing of randomly displaced supercells: 5 s on 4 vCPUs (AMD EPYC).", "r²SCAN single point, 24 runs (spin-polarised): from 90 s (216 atoms, 4 k-points) to 8.1 min (360 atoms, 2×2×2 k-mesh) on 16 vCPUs, summing to 68 min.", "PBEsol+U single point, 8 runs (72 atoms, spin-polarised): from 26 s (3×3×3 k-mesh) to 61 s (54 k-points) on 16 vCPUs, summing to 5.4 min.", "PBEsol+U search for the lowest filling of the orbitals (72 atoms, 4 k-points, spin-polarised, light settings): 34 s on 4 vCPUs (AMD EPYC).", "PBEsol+U relaxation (72 atoms, 36 k-points, spin-polarised, 6 steps): 85 s on 16 vCPUs (AMD EPYC).", "PBEsol+U single point with band energies, 3 runs (72 atoms, 54 k-points, spin-polarised): from 79 s (bands at 34 k-points) to 2.8 min (bands at 85 k-points) on 16 vCPUs (AMD EPYC), summing to 5.7 min.", "PBEsol+U DFPT permittivity and Born charges with their ground state (72 atoms, 54 k-points, further k-points of its own for the field's response, spin-polarised): 13 min on 16 vCPUs (AMD EPYC).", "phono3py and FourPhonon, phonon Boltzmann transport with three-phonon scattering and randomly sampled four-phonon processes, after a fit of force constants to given forces (18 atoms, 405 three-phonon q-points): 4.0 min on 16 vCPUs (Intel Xeon).", "Together these used 26 vCPU-hours."]}}